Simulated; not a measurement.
{"formula": "C10H20MnO12", "space_group": "P-1", "property": "relaxed structure and formation energy", "method": {"name": "r²SCAN+U+rVV10 (U = 1.7 eV on Mn)", "program": "dft", "known_error": "On molecular and organic crystals with hydrogen in our tests, none with a Hubbard U, it put 14 formation energies 0.1 eV per atom below their measured enthalpies, and made volumes 5% too small, on average. Its competing phases and elements may have used any of our builds. Put on one zero, their energies agreed within 0.13 meV per atom in nine of ten, but about one magnetic run in fifty ended in another state."}, "notes": ["The hull is built from a list of measured and predicted phases of these elements, in the same method. Most of those were relaxed by a learned potential and then loosely by DFT, which in a few left the potential's cell as it was.", "The energies of the metals with a U, and of O₂, F₂ and Cl₂, each have a shift that is fitted to measured formation enthalpies.", "The formation energy leaves out zero-point energy, which matters with so much hydrogen.", "An organic compound can lie far above the hull and still keep, since its bonds change only over high barriers.", "The groups are judged by their atoms' distances, and leave out bonds to metals.", "A label such as H1 counts that element's sites, in the structure's order.", "The formation energy is relative to Mn's fitted energy, H₂ molecules, graphite and O₂'s fitted energy.", "Our list of phases has no other structure of this formula, so none was compared.", "In our tests on oxides of divalent Mn or Ni, the gap in r²SCAN with a U was mostly too narrow, by up to 1.8 eV.", "r²SCAN+U+rVV10 can choose the wrong magnetic order, or give one to a crystal that really has none."], "caution": "Some of these results are doubtful; see the notes after them.", "values": {"formation_energy_eV_per_atom": -0.784, "energy_above_hull_meV_per_atom": 127, "band_gap_eV": 3.37, "gap_is_direct": true, "least_direct_gap_eV": 3.37, "density_g_per_cm3": 1.77, "volume_Å3_per_atom": 8.45, "magnetic_order": "ferromagnetic", "kind_of_order_is_decided_in_this_method": false, "net_moment_μB_per_formula_unit": 5.0, "covalent_groups_of_non_metals_per_formula_unit": {"H2O": 6, "C10H8O6": 1}, "dimensions_of_bonding": 0, "is_polar": false, "nearest_neighbours_Å": {"H–O": 0.97, "H–C": 1.08, "C–O": 1.26, "Mn–O": 2.15}, "neighbours": {"Mn": "6 O (2 at 2.15, 2 at 2.17 and 2 at 2.24 Å) [MnO₆ octahedron, angles 85 to 95°]", "H1, H4 and H9": "1 O at 0.99 Å, facing 1 O at 1.67 to 1.73 Å (O–H···O 164 to 170°)", "H2, H3, H6 and H10": "1 C at 1.08 to 1.10 Å", "H5, H7 and H8": "1 O at 0.97 to 0.98 Å, facing 1 O at 1.81 to 1.92 Å (O–H···O 148 to 175°)", "C1 and C2": "1 H at 1.08 to 1.09 Å and 2 C at 1.39 to 1.40 Å (C–C–C 120°)", "C3": "1 O at 1.37 Å and 2 C at 1.39 and 1.40 Å", "C4": "2 O at 1.26 Å (125° apart) and 1 C at 1.51 Å", "C5": "2 H at 1.10 Å (108° apart), 1 O at 1.42 Å and 1 C at 1.51 Å (O–C–C 109°)", "O1, O2 and O5": "2 H at 0.97 to 0.99 Å (106 to 108° apart) and 1 Mn at 2.15 to 2.24 Å", "O3 and O6": "1 C at 1.26 Å", "O4": "2 C at 1.37 and 1.42 Å (118° apart)"}, "lowest_mixture_of_other_formulas": [{"formula": "H2O", "space_group": "R-3", "share_of_atoms": 0.663, "formation_energy_eV_per_atom": -1.085, "structure_is_from": "the Materials Project"}, {"formula": "C", "share_of_atoms": 0.221}, {"formula": "MnCO3", "space_group": "R-3c", "share_of_atoms": 0.058, "formation_energy_eV_per_atom": -1.842, "structure_is_from": "the Materials Project"}, {"formula": "Mn(OH)2", "space_group": "P-3m1", "share_of_atoms": 0.058, "formation_energy_eV_per_atom": -1.465, "structure_is_from": "the Materials Project"}], "energy_above_that_mixture_meV_per_atom": 127}, "measured": ["Measured at an unlisted temperature: a = 5.656 Å, b = 6.375 Å, c = 11.637 Å, α = 101.81°, β = 96.16° and γ = 106.99° (Liu et al., Acta Crystallographica E, 2004; COD 2203562). The relaxed volume is 6.0% smaller. In the measured cell, the relaxed fractional coordinates put every atom but H within 0.23 Å of its measured place, and every H within 0.46 Å. A measured place of H is often rough, above all where it was found with X-rays, which hardly see H and put it too near the atom that it is bonded to.", "Measured: volume 8.99 Å³/atom (293 K, diffraction)."], "structure": {"cell": {"a": 5.408, "b": 6.358, "c": 11.386, "alpha": 101.62, "beta": 93.28, "gamma": 107.26}, "sites": [["Mn", "1a", 0, 0, 0], ["H", "2i", 0.0071, 0.129, 0.7907], ["H", "2i", 0.1216, 0.7161, 0.7126], ["H", "2i", 0.1787, 0.1889, 0.4233], ["H", "2i", 0.2237, 0.689, 0.0455], ["H", "2i", 0.3019, 0.2559, 0.8494], ["H", "2i", 0.2931, 0.0695, 0.5899], ["H", "2i", 0.3487, 0.7621, 0.9327], ["H", "2i", 0.3546, 0.1428, 0.2018], ["H", "2i", 0.3559, 0.3714, 0.1643], ["H", "2i", 0.4427, 0.7355, 0.456], ["C", "2i", 0.0679, 0.6219, 0.6192], ["C", "2i", 0.1009, 0.3243, 0.4578], ["C", "2i", 0.1695, 0.4473, 0.5775], ["C", "2i", 0.3752, 0.7762, 0.2766], ["C", "2i", 0.4451, 0.2344, 0.6196], ["O", "2i", 0.1505, 0.1264, 0.8484], ["O", "2i", 0.1891, 0.7401, 0.9717], ["O", "2i", 0.275, 0.9329, 0.2965], ["O", "2i", 0.3362, 0.4093, 0.6595], ["O", "2i", 0.3493, 0.212, 0.1326], ["O", "2i", 0.34, 0.6341, 0.1771]], "relaxed_in": "r²SCAN+U+rVV10 (U = 1.7 eV on Mn)", "before_relaxation": {"source": "a measured one from the Crystallography Open Database", "space_group": "P-1", "cell": {"a": 5.656, "b": 6.375, "c": 11.637, "alpha": 101.81, "beta": 96.16, "gamma": 106.99}, "sites": [["Mn", "1a", 0, 0, 0], ["H", "2i", 0.01, 0.12, 0.802], ["H", "2i", 0.108, 0.6854, 0.7005], ["H", "2i", 0.1701, 0.2202, 0.4254], ["H", "2i", 0.229, 0.68, 0.023], ["H", "2i", 0.269, 0.18, 0.834], ["H", "2i", 0.3004, 0.0853, 0.5843], ["H", "2i", 0.318, 0.77, 0.931], ["H", "2i", 0.35, 0.167, 0.194], ["H", "2i", 0.37, 0.36, 0.152], ["H", "2i", 0.4707, 0.7336, 0.4429], ["C", "2i", 0.0639, 0.6105, 0.62], ["C", "2i", 0.1016, 0.3316, 0.4554], ["C", "2i", 0.1635, 0.4421, 0.5759], ["C", "2i", 0.3984, 0.7903, 0.2765], ["C", "2i", 0.4326, 0.2287, 0.6183], ["O", "2i", 0.1308, 0.1432, 0.8581], ["O", "2i", 0.1979, 0.7512, 0.9699], ["O", "2i", 0.2962, 0.9402, 0.2984], ["O", "2i", 0.3262, 0.3997, 0.6582], ["O", "2i", 0.3426, 0.2175, 0.1323], ["O", "2i", 0.3746, 0.6621, 0.1762]]}}, "notes_on_the_results": {"notes": ["DFT reaches this structure both by itself and after a learned potential has taken the relaxation's first steps. No distortion of lower symmetry was looked for, except any that an order of spins or orbitals brings, so the crystal may be unstable against one.", "The lowest orders that were compared lie within 1 meV per magnetic atom of each other, so in this method the crystal would order only below about 10 K, if at all, unless other pairs of spins couple more strongly.", "Its volume ends 6% smaller than in the measured structure from which it began. The calculation leaves out thermal and zero-point expansion.", "The strongest bonds, judged by their lengths, form separate C₁₀H₈O₆ and MnO₆H₁₂ groups, and the shortest contact between those is H–O at 1.67 Å. Between atoms other than H it is O–O at 2.64 Å.", "The magnetic order is undecided, since the lowest states are too close to rank with confidence.", "Occupations of the d shells' natural orbitals, out of 1 for each spin, with U = 1.7 eV on Mn: Mn, majority 1.00 × 3, 0.99 × 2 and minority 0.09, 0.08, 0.02 × 2, 0.01.", "The band gap is direct, at the zone-boundary point k = (0.5, −0.5, 0.5). Both edges of the gap belong to the majority spin. Here k is in the reciprocal axes of the conventional cell."]}, "run_times": {"relaxation_and_ground_state": ["The learned potential PET-OMat, first guess at the structure, which DFT may not use (43 atoms): 29 s on 4 vCPUs (AMD EPYC).", "r²SCAN+U+rVV10 single point, 16 runs (spin-polarised): from 5 s (43 atoms, 24 k-points, light settings) to 14 s (86 atoms, 12 k-points, light settings) on 16 vCPUs, summing to 2.3 min.", "r²SCAN+U+rVV10 relaxation, 6 runs (spin-polarised): from 13 s (43 atoms, 30 k-points, 2 steps) to 58 s (86 atoms, 72 k-points, 2 steps) on 16 vCPUs (AMD EPYC), summing to 3.5 min.", "r²SCAN+U+rVV10 single point with band energies, 3 runs (43 atoms, 144 k-points, spin-polarised): from 28 s (bands at 48 k-points) to 59 s (bands at 111 k-points) on 16 vCPUs (AMD EPYC), summing to 2.3 min.", "Together these used 2.2 vCPU-hours."]}}